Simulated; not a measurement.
{"formula": "Ti4C2BiS", "space_group": "P-6m2", "property": "Bader charges", "method": {"name": "r²SCAN, with Bader's analysis of the density", "program": "our DFT code", "known_error": "In our tests on over 100 crystals, our DFT code's and VASP's mean charges of an element differed by 0.01 e in the median, and by about 0.3 e at most, in perchlorates, where our DFT code's match a calculation with all the electrons."}, "notes": ["Sites are numbered by element in the order of the structure's list, and are given only where an element's atoms differ by 0.05 e or more.", "A Bader charge is not an oxidation state: in a salt it's usually smaller, and in an alloy it also counts how the atoms share the space.", "Our own script averages the atoms' charges, and gives any maximum of the density on a bond between two like atoms of a non-metal or metalloid to those atoms.", "Electrons between the atoms, as in an electride, count as an atom's unless the density has a maximum there.", "The values leave out spin–orbit coupling."], "structure": {"cell": {"a": 3.241, "c": 12.457}, "sites": [["Ti", "2g", 0, 0, 0.3645], ["Ti", "2h", "1/3", "2/3", 0.1913], ["C", "2i", "2/3", "1/3", 0.2746], ["Bi", "1a", 0, 0, 0], ["S", "1d", "1/3", "2/3", 0.5]], "relaxed_in": "r²SCAN", "starting_structure": "a calculated one from the Open Quantum Materials Database"}, "values": {"mean_charges_e": {"Ti": 1.57, "C": -2.09, "Bi": -0.78, "S": -1.3}, "charges_of_unlike_sites_e": {"Ti1": 1.64, "Ti2": 1.49}, "mean_basin_volumes_Å3": {"Ti": 9.4, "C": 14.2, "Bi": 27.9, "S": 19.4}}, "ground_state": {"method": "r²SCAN", "program": "our DFT code", "energy_above_hull_meV_per_atom": 35, "magnetic_order": "none"}, "run_times": {"this_property": ["Our DFT code, r²SCAN single point with Bader charges (8 atoms, 900 k-points): 23 s on 4 vCPUs (AMD EPYC)."]}}